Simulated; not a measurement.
{"formula": "BaMg11Al", "space_group": "C2/m", "property": "Bader charges", "method": {"name": "r²SCAN, with Bader's analysis of the density", "program": "our DFT code", "known_error": "In our tests on over 100 crystals, our DFT code's and VASP's mean charges of an element differed by 0.01 e in the median, and by about 0.3 e at most, in perchlorates, where our DFT code's match a calculation with all the electrons."}, "notes": ["A Bader charge is not an oxidation state: in a salt it's usually smaller, and in an alloy it also counts how the atoms share the space.", "Our own script averages the atoms' charges, and gives any maximum of the density on a bond between two like atoms of a non-metal or metalloid to those atoms.", "Electrons between the atoms, as in an electride, count as an atom's unless the density has a maximum there."], "caution": "Some of these results are doubtful; see the notes after them.", "structure": {"cell": {"a": 5.852, "b": 14.786, "c": 7.937, "beta": 111.15}, "sites": [["Ba", "2a", 0, 0, 0], ["Mg", "2c", 0, 0, 0.5], ["Mg", "4e", 0.25, 0.25, 0], ["Mg", "8j", 0.1073, 0.3907, 0.2259], ["Mg", "8j", 0.1794, 0.1763, 0.3592], ["Al", "2d", 0, 0.5, 0.5]], "relaxed_in": "r²SCAN", "starting_structure": "a calculated one from the Alexandria database"}, "values": {"mean_charges_e": {"Ba": 1.01, "Mg": null, "Al": -4.32}, "mean_basin_volumes_Å3": {"Ba": 30.8, "Mg": 17.6, "Al": 64.2}, "electrons_outside_the_atoms_per_formula_unit": null}, "ground_state": {"method": "r²SCAN", "program": "our DFT code", "energy_above_hull_meV_per_atom": 11, "magnetic_order": "none"}, "notes_on_the_results": {"notes": ["The density has maxima away from the nuclei, whose 3.05 electrons per formula unit belong to no atom.", "Some are so faint that a small change of the density could remove them. Mg has +0.58 e with them and about +0.30 without, so its charge is not settled.", "The basins leave out 10% of the cell, where the density is under 0.001 electrons per bohr³ or belongs to no atom."]}, "run_times": {"this_property": ["Our DFT code, r²SCAN single point with Bader charges (13 atoms, 320 k-points): 25 s on 16 vCPUs (AMD EPYC)."]}}